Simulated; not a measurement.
{"step": "Ta(NH)Cl2* → TaNCl2* + H*", "face": "ε-TaN(10-11)", "about": "Part of a network of reactions for the thermal atomic layer deposition of TaN on itself. The slab was cut from the crystal at rev-vdW-DF2's lattice (a = 5.210, c = 2.913 Å), and is 9.2 Å thick, with its lowest 58% of atoms held and N outermost. In rev-vdW-DF2 it had the lowest surface energy of 12 endings with the film's own formula, of 4 low-index faces that aren't polar, each in its smallest cell. In rev-vdW-DF2's tests of this slab with Cl, CO and an adatom, a finer k-mesh than the energies' moved an energy of adsorption by up to 0.02 eV (0.7%), a wider cell (where the site was the same) by 0.006 eV (0.3%), and more held layers by 0.03 eV (1.1%), where the percentages are of those energies' mean size. Vibrations are taken on a rigid slab, so by the reduced mass the stretch of a bond to one of its N, other than H's, can be a quarter or more too low. The film is taken to be this form of the crystal, though it may grow in another, or be amorphous.", "method": "Plane-wave PAW DFT in our DFT code. rev-vdW-DF2 made the structures and vibrations, from starts that learned potentials proposed, and r²SCAN+rVV10, optB88-vdW and RPBE are single points on those structures. optB88-vdW is close kin to rev-vdW-DF2, so their agreement shows little, and RPBE has no dispersion, so it binds large fragments too weakly. A star marks what is adsorbed. Each fragment is alone in its cell on a clean face, where a film that grows is crowded and rough. Energies are electronic, with no zero-point energy unless they say so. The slab is Ta48N48, with its lowest 56 atoms held, in a cell of 1.12 nm² by 25 Å, with a dipole correction. Its k-mesh is 2×2 shifted for structures and 3×3 shifted for energies, which are extrapolated from a Gaussian smearing of 0.2 eV. Each energy had a search for lower electronic states. rev-vdW-DF2's also tested for a magnet, and the other methods have spin only where it found one. Wavenumbers are with the slab held still, so by the reduced mass the stretch of a bond to one of its atoms is too low, by up to about half where that atom is much the lighter. Reactants and products are each at their lowest found, and apart, from runs that aren't among those timed here. Atoms count as bonded within 1.22 times the sum of their covalent radii plus 0.1 Å, and hollows of different stacking aren't told apart.", "search": "The learned potential PET-MAD began 18 scans and 40 guesses with the bonds half made, and refined the lowest, which it also tried at 24 other places. Another learned potential climbed from 32 copies of the lowest tops. A second search began from a low pose of Ta(NH)Cl2* that DFT had relaxed, and DFT also tried pulling that apart. DFT tried 3 of the lowest paths, and a lower one may exist. Moves between sites and conformers are taken to be faster than the step. One calculator jumped between all these structures, which is the likely cause of any warning on its trajectory's energy.", "known_errors": ["Against 15 barriers of small molecules on Ru, Rh, Ir and NiAl, derived from measurements (three are those of functionals that match molecular beams, one of them RPBE), the mean absolute error was 0.41 eV (46% of the mean size) in rev-vdW-DF2, 0.50 (55%) in r²SCAN+rVV10, 0.35 (39%) in optB88-vdW and 0.16 (18%) in RPBE. On average rev-vdW-DF2 put the 7 from the gas 0.56 eV (77%) too low, the 5 splittings on the surface 0.29 eV (31%) too low and the 3 recombinations 0.28 eV (22%) too high. In rev-vdW-DF2, 29 differences between them of over 0.2 eV (0.87 on average) were 58% off, and 86% had the right sign. So rev-vdW-DF2 missed our pass mark (0.2 eV and 25%, with differences under 50% off and 85% right in sign). RPBE met it. Trends between faces are barely tested. No measured case had a halogen, a precursor or a large ligand, or was on Mo or a silicide.", "In all 26 whole reactions that were checked against tabulated enthalpies (of metal halides, carbonyls and RuO₄), all four methods put the way from the gaseous precursor to the film too far uphill, by a mean 1.6 to 1.9 eV a molecule (47% to 57% of the mean size). Their spread doesn't show this error, and how it's shared among the steps is unknown.", "A random 162 steps were searched again on PET-MAD alone, about three times as hard and from another seed. In rev-vdW-DF2 its top was over 0.1 eV lower (about 14% of a typical barrier) in 24, and that much higher in 11. Only 10 of the lower ones were converged saddles that lead to the products, and those were at most 0.5 eV lower.", "As a test of the program alone, VASP made r²SCAN+rVV10 single points on the same structures for 1099 steps of smaller fragments without spin. Its barriers differed from our DFT code's by a mean 0.004 eV (0.6% of their mean size), and by at most 0.03."], "outcome": "The top is a saddle that was converged on DFT's forces, with a negative curvature along its mode. DFT relaxations from its two sides gave the structures before and after it. Those could stop at 0.05 eV/Å, so either may be a shelf and no true minimum.", "top_above_the_reactants_eV": {"rev-vdW-DF2": 1.03, "r²SCAN+rVV10": 1.18, "optB88-vdW": 1.13, "RPBE": 1.17, "range": "0.15 eV, 13% of their mean size (0.15 eV without RPBE)"}, "reaction_energy_eV": {"rev-vdW-DF2": -0.71, "r²SCAN+rVV10": -0.76, "optB88-vdW": -0.74, "RPBE": -0.67, "range": "0.09 eV, 12% of their mean size (0.05 eV without RPBE)", "signs": "agree"}, "rates": {"about": "By transition-state theory, at kT/h over the highest in free energy of the top and the two sides, with no tunnelling, diffusion or count of equivalent paths. Where two fragments meet, a constant is per site, and is to be multiplied by both coverages. The adsorbate's atoms vibrate harmonically on a rigid slab, with imaginary modes and those under 50 cm⁻¹ raised to that, which understates the entropy of what is loosely bound.", "°C": [200, 300, 400], "forward": {"rev-vdW-DF2_zero_point_change_to_the_top_eV": -0.17, "rev-vdW-DF2_prefactor_over_the_top_at_300_°C_per_s": "6.7e+12", "log10_rate_constant_per_s": {"rev-vdW-DF2": [3.6, 5.3, 6.4], "r²SCAN+rVV10": [2.0, 4.0, 5.3], "optB88-vdW": [2.6, 4.4, 5.7], "RPBE": [2.2, 4.1, 5.4], "range": [1.6, 1.3, 1.1], "range_without_RPBE": [1.6, 1.3, 1.1]}}, "backward": {"rev-vdW-DF2_zero_point_change_to_the_top_eV": -0.09, "rev-vdW-DF2_prefactor_over_the_top_at_300_°C_per_s": "1.2e+13", "log10_rate_constant_per_s": {"rev-vdW-DF2": [-4.6, -1.5, 0.7], "r²SCAN+rVV10": [-6.7, -3.2, -0.7], "optB88-vdW": [-5.9, -2.6, -0.2], "RPBE": [-5.6, -2.3, 0.1], "range": [2.1, 1.7, 1.4], "range_without_RPBE": [2.1, 1.7, 1.4]}}}, "in_rev-vdW-DF2": {"apart": {"Ta(NH)Cl2*": "Ta to 1 N and 4 Ta; Cl to 1 Ta; N to 2 Ta", "TaNCl2*": "Ta to 1 N and 4 Ta; Cl to 1 Ta; N to 2 Ta", "H*": "H to 2 Ta"}, "along_the_path": {"before": {"eV_against_the_top_on_the_structures_mesh": -0.74, "parting_N4–H5_Å": 1.04, "bonded": "Ta to 2 N and 4 Ta; Cl to 1 Ta; N to 2 Ta"}, "top": {"eV_against_the_top_on_the_structures_mesh": 0.0, "parting_N4–H5_Å": 1.37, "bonded": "Ta to 2 N and 4 Ta; Cl to 1 Ta; N to 2 Ta; H to 1 Ta"}, "after": {"eV_against_the_top_on_the_structures_mesh": -1.16, "parting_N4–H5_Å": 2.42, "bonded": "Ta to 2 N and 4 Ta; Cl to 1 Ta; N to 2 Ta; H to 2 Ta"}}, "at_the_top": {"bonds_to_the_slab_Å": {"Ta1–N(s)": [2.0, 2.24], "Ta1–Ta(s)": [2.77, 3.3, 3.32, 3.49], "Cl3–Ta(s)": [2.54], "N4–Ta(s)": [2.1, 2.18], "H5–Ta(s)": [2.11]}, "own_bonds_Å": {"Ta1–Cl2": 2.33, "Ta1–Cl3": 2.48, "Ta1–N4": 1.99}, "bader_charge_e": -0.56, "bader_charges_e": {"Ta1": 2.06, "Cl2": -0.58, "Cl3": -0.64, "N4": -1.34, "H5": -0.07}, "work_function_eV": {"clean": 4.28, "with_it": 4.87}, "d_band_centre_of_the_bonded_atoms_when_clean_eV": 0.92, "largest_move_of_a_slab_atom_Å": 0.14, "wavenumbers_cm-1": "1403i 56 65 74 117 139 179 216 288 334 356 476 533 674 1181", "structure_Å": "Ta1 0.00 0.00 1.15; Cl2 -0.67 -0.60 3.30; Cl3 2.26 0.60 1.97; N4 -1.52 1.14 0.59; H5 -2.88 0.96 0.65; Ta(s) -1.25 0.11 -1.31; Ta(s) 0.75 -2.51 -0.88; Ta(s) 0.69 2.75 -0.89; N(s) 0.79 0.69 -0.82; Ta(s) 2.89 0.12 -0.44; N(s) -0.78 -1.50 0.09; Ta(s) -2.46 2.69 -0.49"}}, "run_times": ["a search for a fragment's poses with the learned potential PET-MAD (101 atoms): 593 s on 16 vCPUs (AMD EPYC).", "a search for a step's saddles with the learned potential PET-MAD, 2 runs (101 atoms): 765 to 1,204 s each on 16 vCPUs (AMD EPYC, Intel Xeon).", "rev-vdW-DF2 search for a saddle and its ends in our DFT code, with the learned potential PET-MAD choosing the steps, 3 runs (101 atoms): 1,136 to 6,964 s each on 16 vCPUs (AMD EPYC, Intel Xeon).", "rev-vdW-DF2 relaxation of a slab in our DFT code (96 atoms): 72 s on 16 vCPUs (AMD EPYC).", "rev-vdW-DF2 single point on a slab in our DFT code, with a search for lower electronic states, 3 runs (96 to 101 atoms): 51 to 1,941 s each on 16 vCPUs (Intel Xeon).", "r²SCAN+rVV10 single point on a slab in our DFT code, with a search for lower electronic states, 2 runs (96 to 101 atoms): 271 to 514 s each on 16 vCPUs (AMD EPYC, Intel Xeon).", "optB88-vdW single point on a slab in our DFT code, with a search for lower electronic states, 2 runs (96 to 101 atoms): 78 to 97 s each on 16 vCPUs (AMD EPYC).", "RPBE single point on a slab in our DFT code, with a search for lower electronic states, 2 runs (96 to 101 atoms): 153 to 246 s each on 16 vCPUs (Intel Xeon).", "searches for saddles and their ends with a learned potential, and not DFT (101 atoms): 20 s on one shared H100.", "rev-vdW-DF2 force constants of an adsorbate by finite differences in our DFT code (101 atoms): 2,177 s on 16 vCPUs (Intel Xeon)."]}